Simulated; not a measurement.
{"formula": "Fe5Rh3", "space_group": "Im-3m", "property": "magnetic moments under pressure", "method": {"name": "r²SCAN, from cells of slightly less and more volume with the shape and atoms relaxed, at 0 K", "program": "dft", "known_error": "In our tests of r²SCAN on three strongly magnetic metals, the net moment's fall with pressure was within 12% of the measured one in two of them, but three times too small in YFe₂, and in 29 crystals whose d ln m/d ln V was 1 or more, another meta-GGA found no magnetic order in half, and typically differed by a factor of two in the rest."}, "notes": ["The remaining notes are on the crystal's structure and ground state.", "r²SCAN can give a metal moments that are too large, or that the real one lacks, and can choose the wrong order."], "caution": "The crystal's structure or ground state is in some doubt; see the notes after the results.", "structure": {"cell": {"a": 5.932}, "sites": [["Fe", "2a", 0, 0, 0], ["Fe", "8c", 0.25, 0.25, 0.25], ["Rh", "6b", 0, 0.5, 0.5]], "relaxed_in": "r²SCAN", "starting_structure": "a calculated one, made by putting other elements into a structure from the Materials Project or the Crystallography Open Database and relaxing it with the learned potential PET-OMat"}, "values": {"log_moment_slope_with_log_volume": 0.31, "hydrostatic_bulk_modulus_GPa": 206}, "ground_state": {"method": "r²SCAN", "program": "dft", "energy_above_hull_meV_per_atom": 0, "magnetic_order": "ferromagnetic"}, "notes_on_the_results": {"notes": ["With 2% less and more volume (steps of 0.02 in ln V), and the shape and atoms relaxed, in the same magnetic order, the pressure changes by +4.36 and −3.89 GPa, which is a bulk modulus of 206 GPa.", "The integral of the spin density's size, which is 2.50 μB per atom, changes by −0.58% when squeezed and by +0.68% when stretched, so d ln m/d ln V is 0.31. The net moment changes by −0.060 and +0.086 μB per formula unit.", "The remaining notes are on the crystal's structure and ground state.", "The ground state leaves out spin–orbit coupling, which is strong on Rh, and can change or remove the moments, and with them the order and any gap."]}, "run_times": {"this_property": ["r²SCAN relaxation in a fixed cell, 3 runs (8 atoms, 10×10×10 k-mesh, spin-polarised, 1 step): 8 to 9 s each on 16 vCPUs (AMD EPYC), summing to 26 s."]}}